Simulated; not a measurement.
{"formula": "MgNiBi", "space_group": "F-43m", "property": "vacancy", "of": {"defect": "Bi vacancy", "ends_as": "Ni on Bi's site beside a vacancy of Ni", "charge": 0}, "method": {"name": "r²SCAN supercell, relaxed in a fixed cell", "program": "dft", "known_error": "In 25 pure metals the vacancy's energy was 0.3 eV from the measured one on average and up to 1.1 eV off; no alloy or metallic compound was checked, and of magnetic compounds only two oxides, whose O vacancies were 0.3 and 0.9 eV too high."}, "notes": ["It is in a supercell of 48 atoms that repeats every 10.7 Å.", "In the compound the chemical potential of Bi is at most its element's, and wherever it is lower, the vacancy costs less by as much.", "The values leave out spin–orbit coupling."], "caution": "Some of these results are doubtful; see the notes after them.", "values": {"formation_energy_with_its_atom_put_in_its_element_eV": 2.32, "the_same_with_no_atom_moved_eV": 3.28, "element_as": "rhombohedral Bi (space group R-3m)", "change_of_net_moment_muB": null}, "structure": {"cell": {"a": 6.2}, "sites": [["Mg", "4a", 0, 0, 0], ["Ni", "4c", 0.25, 0.25, 0.25], ["Bi", "4b", 0.5, 0.5, 0.5]], "relaxed_in": "r²SCAN", "starting_structure": "a calculated one from the Materials Project"}, "ground_state": {"method": "r²SCAN", "program": "dft", "energy_above_hull_meV_per_atom": 0, "magnetic_order": "none"}, "notes_on_the_results": {"notes": ["The energy with no atom moved is rough, since it adds the gain by relaxing as found on the relaxation's coarser k-points.", "Relaxing moves the nearest atoms: 4 Ni by 0.15 to 2.38 Å inwards; 6 Mg by 0.07 to 0.40 Å inwards. That counts only the distance from the site, and the whole move is up to 2.99 Å. One Ni atom moves into the empty site and leaves its own, so the defect is an antisite beside a vacancy of Ni. The distances that shorten by 0.4 Å or more, to under 3.6 Å, are 3 Ni–Ni from 4.38 to 2.45 Å and 3 Mg–Ni from 5.14 to 2.86 Å.", "It has no moment. A state with another net moment lies within 0.01 eV of this one, so its moment is unsure.", "The final run's finer k-points lowered the vacancy's energy by 0.27 eV, which is included. A learned potential (PET-OMat) gave DFT its first guess, and found no other low minimum by pushing the atoms around this vacancy. The potential also relaxed nearby atoms of other elements into the empty site. Only its lowest result was a further starting structure for DFT, with one Ni moved in from 2.7 Å away. That led to the lowest form. A form with the site still empty could persist behind a barrier, which wasn't calculated. Such a search can miss a still lower form. Also relaxed: the same site from its first guess, 0.66 eV higher (its largest move is Ni's 0.20 Å)."]}, "run_times": {"this_property": ["The learned potential PET-OMat, relaxations of a supercell with a vacancy (47 atoms, 1 defect position): 23 s on 16 vCPUs (AMD EPYC).", "r²SCAN relaxation in a fixed cell (47 atoms, 3×3×3 k-mesh, 3 steps): 15 s on 16 vCPUs (Intel Xeon).", "r²SCAN single point, 3 runs (47 atoms): from 28 s (3×3×3 k-mesh, spin-polarised) to 61 s (6×6×6 k-mesh) on 16 vCPUs (Intel Xeon), summing to 1.9 min.", "r²SCAN single point, 3 runs: from 3 s (3 atoms, 432 k-points) to 51 s (47 atoms, 3×3×3 k-mesh) on 4 vCPUs, summing to 63 s.", "r²SCAN relaxation in a fixed cell, 2 runs (3×3×3 k-mesh, 4 steps): 3.0 min (47 atoms) and 4.5 min (48 atoms) on 4 vCPUs (Intel Xeon).", "r²SCAN single point, 3 runs (47 atoms): from 5.9 min (3×3×3 k-mesh, spin-polarised) to 16 min (6×6×6 k-mesh) on 4 vCPUs (Intel Xeon), summing to 32 min.", "Together these used 3.4 vCPU-hours.", "Its runs, timed or not, include those on the perfect crystal, but not any shared ones behind its element's energy.", "Besides those, the learned potential PET-OMat, relaxations with an atom of another element moved into the empty site: 4 min on 16 vCPUs (AMD EPYC), for 64 vacancies at once."]}}